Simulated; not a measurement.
{"formula": "YSc3O6", "space_group": "P2_1/m", "property": "phonon spectrum", "method": {"name": "harmonic phonons by finite displacements in r²SCAN", "program": "The DFT code for the forces and phonopy 4.13 for the interpolation, with our own scripts for the force constants and sums", "known_error": "In our tests of r²SCAN on insulators without moments, the highest optical frequency at Γ, without any longitudinal shift, was typically 1.3% from the measured one (91 crystals) and the entropy at 298 K 1.2% (62), with nine in ten within about 6 and 4%, but one soft polar mode was 30% too low."}, "notes": ["The force constants are from frozen waves at 10 distinct wavevectors, on a superlattice that is at least 12 Å across.", "The LO–TO splitting is from Born charges and ε∞ found by perturbation theory with r²SCAN.", "The optical frequencies at Γ are without the shift of the longitudinal modes.", "The sums over the modes are given whether or not the crystal survives to each temperature, and leave out anharmonicity and thermal expansion.", "An instability between the calculated wavevectors could be missed, as could a weak one to a uniform strain.", "The Debye temperature is that of a Debye spectrum with the same mean frequency, and can lie far from the usual one, which rests on the sound waves.", "The dispersion's lines are in the reciprocal axes of the conventional cell, and run from Γ up to the wave that doubles the primitive cell. A point with * is interpolated, which is least sure for the lowest branches, and can make a real mode imaginary. At ζ = 0 the longitudinal modes have their shift for that direction.", "Wavevectors q are in the reciprocal axes of the conventional cell.", "The remaining notes are on the crystal's structure and ground state.", "The gap in r²SCAN is typically 20 to 30% too narrow, by our tests."], "structure": {"cell": {"a": 8.65, "b": 3.183, "c": 8.791, "beta": 108.04}, "sites": [["Y", "2e", 0.0567, 0.25, 0.1948], ["Sc", "2e", 0.1676, 0.25, 0.5907], ["Sc", "2e", 0.4519, 0.25, 0.3308], ["Sc", "2e", 0.677, 0.25, 0.0091], ["O", "2e", 0.1179, 0.25, 0.9559], ["O", "2e", 0.3975, 0.25, 0.5584], ["O", "2e", 0.465, 0.25, 0.102], ["O", "2e", 0.7219, 0.25, 0.7703], ["O", "2e", 0.7949, 0.25, 0.2573], ["O", "2e", 0.9243, 0.25, 0.5924]], "relaxed_in": "r²SCAN", "starting_structure": "a calculated one from the Alexandria database"}, "values": {"has_imaginary_modes": false, "highest_frequency_cm-1": 717, "optical_frequencies_at_gamma_cm-1": [93, 120, 136, 137, 153, 155, 161, 171, 173, 180, 205, 208, 209, 228, 256, 257, 264, 267, 279, 288, 293, 294, 301, 325, 326, 343, 345, 348, 350, 351, 364, 365, 374, 379, 396, 406, 408, 414, 417, 429, 444, 452, 453, 460, 472, 494, 495, 510, 514, 545, 585, 587, 610, 617, 645, 665, 681], "highest_longitudinal_frequency_at_gamma_cm-1": 717, "frequencies_at_zone_boundary_cm-1": {"q = (1/2, 0, 0)": [59, 70, 74, 99, 118, 118, 137, 141, 153, 169, 169, 172, 174, 198, 203, 216, 224, 238, 248, 273, 275, 278, 284, 297, 298, 320, 323, 330, 340, 345, 346, 360, 364, 372, 377, 386, 394, 403, 403, 412, 414, 417, 428, 446, 457, 458, 485, 494, 503, 508, 512, 542, 573, 595, 603, 606, 646, 657, 680, 691], "q = (0, 0, 1/2)": [77, 78, 86, 96, 109, 120, 140, 144, 146, 166, 173, 178, 188, 192, 194, 196, 218, 228, 252, 258, 277, 284, 286, 294, 322, 322, 323, 342, 342, 346, 357, 358, 362, 366, 374, 382, 384, 394, 396, 410, 414, 430, 430, 456, 458, 458, 483, 489, 494, 502, 526, 538, 585, 587, 597, 615, 635, 651, 700, 703], "q = (1/2, 0, 1/2)": [85, 89, 102, 109, 114, 116, 132, 143, 147, 158, 165, 168, 187, 189, 193, 196, 227, 240, 260, 261, 276, 283, 292, 293, 294, 319, 323, 333, 341, 344, 347, 349, 352, 367, 380, 388, 397, 398, 404, 408, 415, 424, 430, 452, 461, 463, 483, 494, 498, 516, 520, 529, 580, 586, 591, 625, 645, 649, 690, 694], "q = (0, 1/2, 0)": [127, 127, 155, 155, 192, 192, 207, 207, 214, 214, 234, 234, 237, 237, 246, 246, 267, 267, 291, 291, 309, 309, 326, 326, 336, 336, 342, 342, 367, 367, 370, 370, 381, 381, 384, 384, 414, 414, 433, 433, 443, 443, 454, 454, 465, 465, 477, 477, 491, 491, 521, 521, 532, 532, 587, 587, 597, 597, 624, 624], "q = (0, 1/2, 1/2)": [127, 127, 148, 148, 187, 187, 204, 204, 218, 218, 230, 230, 242, 242, 260, 260, 266, 266, 285, 285, 306, 306, 331, 331, 338, 338, 346, 346, 354, 354, 373, 373, 389, 389, 394, 394, 408, 408, 436, 436, 438, 438, 445, 445, 477, 477, 484, 484, 492, 492, 504, 504, 527, 527, 586, 586, 602, 602, 626, 626], "q = (1/2, 1/2, 0)": [131, 131, 157, 157, 186, 186, 206, 206, 216, 216, 224, 224, 243, 243, 248, 248, 272, 272, 283, 283, 313, 313, 329, 329, 334, 334, 346, 346, 355, 355, 371, 371, 383, 383, 394, 394, 404, 404, 425, 425, 437, 437, 457, 457, 464, 464, 481, 481, 502, 502, 518, 518, 534, 534, 579, 579, 600, 600, 625, 625], "q = (1/2, 1/2, 1/2)": [131, 131, 151, 151, 186, 186, 203, 203, 205, 205, 226, 226, 247, 247, 266, 266, 270, 270, 282, 282, 313, 313, 320, 320, 341, 341, 354, 354, 357, 357, 369, 369, 384, 384, 393, 393, 407, 407, 431, 431, 442, 442, 451, 451, 466, 466, 485, 485, 490, 490, 510, 510, 534, 534, 579, 579, 601, 601, 630, 630]}, "dispersion_cm-1": {"(ζ, 0, 0)": {"ζ = 0": [0, 0, 0, 93, 120, 136, 137, 154, 155, 161, 171, 174, 180, 205, 209, 211, 228, 256, 257, 266, 267, 279, 293, 294, 298, 325, 326, 329, 345, 348, 350, 351, 355, 364, 365, 379, 396, 406, 407, 414, 417, 429, 439, 444, 453, 460, 472, 494, 495, 510, 514, 545, 585, 587, 599, 611, 639, 665, 681, 685], "ζ = 1/4*": [34, 43, 81, 86, 119, 124, 137, 137, 154, 165, 171, 173, 184, 203, 204, 213, 233, 243, 258, 267, 272, 279, 289, 295, 299, 314, 323, 327, 345, 346, 351, 356, 365, 369, 373, 380, 395, 399, 406, 413, 417, 428, 429, 446, 455, 460, 478, 494, 498, 510, 513, 544, 578, 589, 605, 608, 639, 666, 677, 690], "ζ = 1/2": [59, 70, 74, 99, 118, 118, 137, 141, 153, 169, 169, 172, 174, 198, 203, 216, 224, 238, 248, 273, 275, 278, 284, 297, 298, 320, 323, 330, 340, 345, 346, 360, 364, 372, 377, 386, 394, 403, 403, 412, 414, 417, 428, 446, 457, 458, 485, 494, 503, 508, 512, 542, 573, 595, 603, 606, 646, 657, 680, 691]}, "(0, ζ, 0)": {"ζ = 0": [0, 0, 0, 94, 120, 136, 137, 153, 156, 161, 171, 173, 180, 205, 208, 209, 228, 256, 257, 264, 267, 282, 288, 293, 301, 325, 326, 343, 345, 345, 350, 351, 364, 365, 374, 379, 393, 406, 408, 414, 417, 417, 444, 444, 452, 453, 472, 494, 495, 510, 514, 545, 585, 587, 610, 617, 645, 665, 681, 686], "ζ = 1/4*": [91, 109, 133, 158, 170, 177, 177, 194, 199, 200, 204, 219, 227, 238, 240, 242, 257, 262, 269, 276, 294, 296, 309, 310, 315, 326, 328, 333, 340, 349, 350, 363, 367, 373, 384, 386, 401, 406, 406, 421, 430, 430, 433, 438, 447, 467, 482, 483, 489, 511, 515, 533, 550, 557, 589, 610, 627, 636, 647, 668], "ζ = 1/2": [127, 127, 155, 155, 192, 192, 207, 207, 214, 214, 234, 234, 237, 237, 246, 246, 267, 267, 291, 291, 309, 309, 326, 326, 336, 336, 342, 342, 367, 367, 370, 370, 381, 381, 384, 384, 414, 414, 433, 433, 443, 443, 454, 454, 465, 465, 477, 477, 491, 491, 521, 521, 532, 532, 587, 587, 597, 597, 624, 624]}, "(0, 0, ζ)": {"ζ = 0": [0, 0, 0, 93, 120, 136, 137, 153, 155, 161, 171, 173, 180, 205, 209, 210, 228, 257, 257, 267, 268, 279, 293, 294, 298, 318, 325, 326, 345, 348, 350, 351, 364, 365, 372, 379, 383, 396, 406, 413, 417, 429, 444, 451, 453, 460, 472, 494, 495, 509, 514, 545, 579, 587, 600, 617, 625, 665, 681, 717], "ζ = 1/4*": [44, 45, 84, 99, 109, 123, 135, 142, 146, 164, 171, 182, 187, 201, 202, 203, 228, 243, 255, 260, 275, 278, 285, 294, 310, 324, 324, 336, 341, 347, 353, 354, 361, 366, 371, 381, 384, 396, 399, 415, 415, 430, 439, 453, 454, 459, 476, 493, 494, 505, 520, 543, 584, 588, 596, 616, 628, 660, 688, 713], "ζ = 1/2": [77, 78, 86, 96, 109, 120, 140, 144, 146, 166, 173, 178, 188, 192, 194, 196, 218, 228, 252, 258, 277, 284, 286, 294, 322, 322, 323, 342, 342, 346, 357, 358, 362, 366, 374, 382, 384, 394, 396, 410, 414, 430, 430, 456, 458, 458, 483, 489, 494, 502, 526, 538, 585, 587, 597, 615, 635, 651, 700, 703]}}, "density_of_states": {"bin_width_cm-1": 40, "percent_of_modes": [0, 1, 2, 6, 7, 8, 8, 8, 11, 10, 9, 7, 7, 4, 4, 4, 3, 1]}, "mean_frequency_cm-1": 359, "mean_frequency_by_element_cm-1": {"Y": 195, "Sc": 285, "O": 424}, "debye_temperature_of_the_mean_frequency_K": 689, "widest_gap_cm-1": 0, "zero_point_energy_meV_per_atom": 66.8, "vibrational_free_energy_meV_per_atom": {"50 K": 67, "100 K": 66, "200 K": 59, "298 K": 46, "600 K": -33, "1000 K": -193}, "vibrational_entropy_J_per_K_mol_atoms": {"50 K": 0.5, "100 K": 2.9, "200 K": 10.1, "298 K": 16.9, "600 K": 32.0, "1000 K": 44.2}, "isochoric_heat_capacity_J_per_K_mol_atoms": {"50 K": 1.4, "100 K": 6.2, "200 K": 14.9, "298 K": 19.2, "600 K": 23.3, "1000 K": 24.3}, "isochoric_specific_heat_at_298_K_J_per_g_K": 0.601, "mean_on_site_force_constant_N_per_m": {"Y": 238, "Sc": 256, "O": 184}, "rms_displacement_along_one_axis_at_298_K_Å": {"Y": 0.061, "Sc": 0.063, "O": 0.07}, "rms_displacement_along_one_axis_at_0_K_Å": {"Y": 0.034, "Sc": 0.04, "O": 0.053}, "rms_displacement_by_axis_at_298_K_Å": {"Y": {"a": 0.065, "b": 0.058, "c": 0.06}, "Sc": {"a": 0.066, "b": 0.062, "c": 0.062}, "O": {"a": 0.072, "b": 0.07, "c": 0.068}}}, "ground_state": {"method": "r²SCAN", "program": "dft", "energy_above_hull_meV_per_atom": 42, "magnetic_order": "none"}, "notes_on_the_results": {"notes": ["The zone's boundary is listed only where a wave doubles the cell. The softest mode there has 57% of its kinetic energy on Y, 23% on O and 21% on Sc, and moves the atoms mostly along b. Y moves furthest.", "The spectrum has no gap wider than 6 cm⁻¹."]}, "run_times": {"this_property": ["r²SCAN single point (20 atoms, 96 k-points): 19 s on 4 vCPUs (AMD EPYC).", "r²SCAN single point, 220 runs: from 10 s (20 atoms, 96 k-points) to 90 s (80 atoms, 24 k-points) on 16 vCPUs, summing to 2.2 h.", "r²SCAN DFPT permittivity and Born charges with their ground state (20 atoms, 48 k-points, further k-points of its own for the field's response): 3 s on one H100 GPU.", "phonopy, phonon spectrum and thermal properties from given force constants (20 atoms): 6 s on 4 vCPUs (AMD EPYC).", "phonopy, phonon density of states from given force constants (20 atoms): 3 s on 4 vCPUs (AMD EPYC).", "phonopy, phonon dispersion from given force constants (20 atoms): 2 s on 4 vCPUs (AMD EPYC).", "Together these used 36 vCPU-hours and 3 s of an H100."]}}